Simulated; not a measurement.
{"formula": "HfNi2Pd", "space_group": "P4/mmm", "property": "electric field gradients and quadrupole couplings", "method": {"name": "r²SCAN", "program": "our DFT code", "known_error": "In our tests on 74 crystals, 83 quadrupole couplings of various elements lay typically 10% from the measured ones, and within 25% four times in five, though small ones can be far off."}, "notes": ["The gradients are for atoms at rest. Vzz is the tensor's principal value of largest size. A coupling is the size of eQVzz/h, for the isotope's tabulated quadrupole moment Q (Stone, IAEA, INDC(NDS)-0833, 2021).", "Spin–orbit coupling is left out, which can move the gradients at and beside Hf. In our tests it moved some heavy elements' by next to nothing, and Bi's in Bi₂Se₃ by over half.", "The gradient at Pd is what is left of large parts that cancel. In our repeats of gradients over 0.3 × 10²¹ V/m² that passed our other checks, our DFT code's and VASP's sizes differed by over a quarter at 3 of 36 sites of Pd and 12 of 55 of Pt.", "The gradient at Ni is less sure than the known error says. In our repeats of gradients over 0.3 × 10²¹ V/m² that passed our other checks, our DFT code's and VASP's sizes differed by over a quarter at 17 of 48 sites of Ni and 12 of 44 of Ir, against 4% of all others."], "caution": "Some of these results are doubtful; see the notes after them.", "structure": {"cell": {"a": 3.842, "c": 3.716}, "sites": [["Hf", "1a", 0, 0, 0], ["Ni", "2e", 0, 0.5, 0.5], ["Pd", "1c", 0.5, 0.5, 0]], "relaxed_in": "r²SCAN", "starting_structure": "a calculated one from the Alexandria database"}, "values": {"sites": {"Hf": {"Vzz_1e21_V_per_m2": 0.51, "asymmetry": 0.0, "Vzz_axis": "along c", "isotope": "177Hf", "quadrupole_coupling_size_MHz": 41.6, "highest_NQR_line_MHz": 8.91}, "Ni": {"Vzz_1e21_V_per_m2": -3.82, "asymmetry": 0.64, "isotope": "61Ni", "quadrupole_coupling_size_MHz": 15.0, "highest_NQR_line_MHz": 7.98}, "Pd": {"Vzz_1e21_V_per_m2": -7.46, "asymmetry": 0.0, "isotope": "105Pd", "quadrupole_coupling_size_MHz": 119, "highest_NQR_line_MHz": 35.7}}}, "ground_state": {"method": "r²SCAN", "program": "our DFT code", "energy_above_hull_meV_per_atom": 65, "magnetic_order": "none"}, "notes_on_the_results": {"notes": ["At Ni and Pd, a coarser mesh of k-points may change the gradient by up to a quarter, or by 0.04 × 10²¹ V/m² where it is small."]}, "run_times": {"this_property": ["Our DFT code, r²SCAN single point with electric field gradients (4 atoms, 18,000 k-points): 19 s on 16 vCPUs (AMD EPYC).", "Our DFT code, r²SCAN single point with electric field gradients (4 atoms, 6,750 k-points): 41 s on 4 vCPUs (AMD EPYC).", "Together these used 7.8 vCPU-minutes."]}}